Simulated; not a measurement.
{"formula": "LaMoO4", "space_group": "C2/c", "property": "barrier to an ion's migration", "of": {"ion": "La", "charge": 3, "mechanism": "vacancy", "path": "the easiest that leads in all three directions"}, "method": {"name": "r²SCAN+U (U = 2.7 eV on Mo) in a supercell, on paths from nudged elastic bands in the learned potential PET-OMat", "program": "The DFT code, with UPET 0.3.1 and ASE 3.30 for the paths", "known_error": ""}, "notes": ["The barrier is the least energy, above the lowest form of one isolated vacancy, at which the hops that were found join into one network in three directions. The energy to make the vacancy, its binding to other defects, and zero-point motion are left out.", "The supercell has 96 atoms and repeats every 10.3 Å, with the crystal's lattice held. The vacancy is made by removing La³⁺, against a uniform background charge, so no polaron goes with it. A real vacancy may take a lower charge than that.", "The potential's own figures and the size corrections come from structures that the learned potential PET-OMat relaxed and DFT didn't. The potential was trained on PBE, and has no notion of charge.", "Each energy has its own size correction, for the strain between the defect and its periodic copies, which the potential finds in a cell of 192 atoms. By a sum over point charges, the charge's interaction with its copies makes the barrier too high by about 1.2 eV divided by the static permittivity, which wasn't calculated.", "The search follows a limited number of forms and hops, and can miss a lower path.", "Fixed settings of the search for hops, unless a run says otherwise: BFGS relaxes the defect's forms to 0.015 eV/Å or for 150 steps, whichever comes first. Each hop is first relaxed halfway along, in up to 5 of the roomiest ways past the atoms in between. Only hops that may bear on a barrier, and a few more, get a band, by one of those ways. Another way gets one only if its middle lies below that band's top, so a lower way can be missed. A band starts with 5 to 9 images between its ends, and has springs of 1 eV/Å² and the improved tangent. FIRE moves it to 0.3 eV/Å or for 25 steps, and then, with its top image climbing and looser limits for the others, to 0.04 eV/Å or for 80 steps. A band that passes a resting place is split there. A top image that hasn't settled is then moved on its own, by BFGS. A hop is given up if its ends relax to other places, if over 0.12 eV/Å is left on its top image, or if an atom jumps over 2.2 Å between images. In a larger cell BFGS relaxes each form and saddle to 0.01 eV/Å or for 110 steps, with a saddle kept from moving along its unstable mode, or along its band if none is found. It counts as lost there if its fastest atom's distance to one of its 4 nearest neighbours changes by over 0.3 Å. Any band still running 120 minutes into the search is stopped, and so is any relaxation at 180 minutes.", "Fixed settings of the denser bands in PET-OMat: up to 12 hops that still have no saddle, and may decide the easiest path or the barrier that was asked for, get such bands from two starts, and keep the lower. Those have 7 to 35 images between their ends, whatever number the run has set, and springs of 5 eV/Å². FIRE moves them whole for up to 250 steps, and only then do their top images climb, by BFGS. They are given up 220 minutes into the search, and in this potential the search's other two limits on time are 180 minutes longer than usual.", "Fixed settings of DFT's correction of a hop: it takes up to 10 quasi-Newton steps, which start from the potential's force constants and move no atom over 0.2 Å. They end once the next is predicted to change the energy by under 0.02 eV, or 0.06 after the last that is allowed, and that change is added. A saddle whose first forces reach 0.15 eV/Å (rms) is also tested by a step off it, if any step is left.", "The remaining notes are on the crystal's structure and ground state.", "The gap in r²SCAN+U may be too narrow, but a U on Mo or W can also open a gap in a crystal that is really a metal.", "r²SCAN+U can choose the wrong magnetic order, or give one to a crystal that really has none.", "A U can give moments to a compound with one d electron that really has none, as it does the metal SrVO₃, and VO₂, whose ions really pair."], "caution": "Some of these results are doubtful; see the notes after them.", "structure": {"cell": {"a": 7.211, "b": 11.551, "c": 5.152, "beta": 129.69}, "sites": [["La", "4e", 0, 0.1333, 0.25], ["Mo", "4e", 0, 0.5966, 0.25], ["O", "8f", 0.1381, 0.2986, 0.6446], ["O", "8f", 0.2298, 0.4655, 0.187]], "relaxed_in": "r²SCAN+U (U = 2.7 eV on Mo)", "starting_structure": "a calculated one from the Alexandria database"}, "values": {"barrier_in_all_three_directions_eV": 2.81, "hops_calculated_in_DFT": [{"between": "two La sites", "length_Å": 3.88, "direction": "along ⟨212⟩", "saddle_above_the_lowest_form_eV": 1.93}, {"between": "two La sites", "length_Å": 4.01, "direction": "along ⟨012⟩", "saddle_above_the_lowest_form_eV": 2.81}], "neighbours_of_the_moving_ion": {"at_the_limiting_saddle": "3 O at 2.21 to 2.47 Å, 4 more O at 2.67 to 3.04 Å and 3 Mo at 3.21 to 3.62 Å", "nearest_other_atom_there": "O at 3.35 Å", "nearest_O_there_had_they_not_moved": "1.37 to 2.32 Å", "nearest_O_when_it_is_on_its_lattice_site": "8 at 2.43 to 2.62 Å"}, "size_correction_in_the_barrier_eV": 0.02, "by_the_learned_potential_alone": {"barrier_in_all_three_directions_eV": 2.43, "energies_along_the_limiting_hop_without_size_correction_eV": [0.04, 0.27, 0.27, 0.76, 1.83, 2.41, 1.41, 0.29, 0.1], "limiting_hop_bows_by_Å": 0.5}}, "ground_state": {"method": "r²SCAN+U", "program": "dft", "energy_above_hull_meV_per_atom": 10, "magnetic_order": "antiferromagnetic"}, "notes_on_the_results": {"notes": ["Those differ slightly, which adds to the error of any difference between the runs, and can by itself fail a check.", "The supercell's net moment is 2.0 μB with the vacancy at rest, and 2.0 at the saddle. Each was started from one pattern of spins, and other states of the spins or orbitals, which weren't searched, could shift the barrier.", "On the potential's vacancy and saddle, r²SCAN+U found forces of 0.85 eV/Å (rms). Relaxing them in r²SCAN+U moved atoms by up to 0.22 Å. That took 7 steps for the vacancy and 5 steps for the saddle.", "Of 4 candidate hops, the potential has a finished band for 3. The search dropped 1 of the 4 beforehand, for lying over about 5 eV halfway or for sliding to another resting place. With no correction for the cell's size, it has the limiting hop's top at 2.41 eV. The lowest hop that this calculation left to the potential is one of 5.15 Å along c, with its top at 2.00 eV.", "The easiest path, which crosses the crystal along c, takes 2.05 eV, by a calculation that rests partly on structures which only the potential relaxed.", "PET-OMat learned the oxides and fluorides of Mo with a Hubbard U. PET-OMat takes no spins as input, and learned mostly from parallel ones.", "In the supercell the potential has 2.00 eV for the saddle that limits its own easiest path, and on the same structures, with no atom moved, a second potential, MACE-MPA-0, has 2.02 eV.", "The remaining notes are on the crystal's structure and ground state.", "Learned potentials relaxed some other structures of this formula and put them higher, and DFT didn't calculate them, so one may still be lower.", "A U works against bonds between atoms of Mo or W, and favours moments in their place: in our tests with r²SCAN, it removed the pairs of MoO₂'s measured structure, and took the real La₂Mo₂O₇ from 9 to 67 meV per atom above the hull. Here such atoms have moments and lie near enough to bond, so those moments, the structure and any gap may be false, and the crystal may seem more stable than it is."]}, "run_times": {"this_property": ["The learned potential PET-OMat, relaxations and nudged elastic bands for a vacancy's hops, then single points of the smaller cell in MACE-MPA-0 (95 atoms, at least 3 paths, minima and saddles relaxed again with 191 atoms): 6.9 min on 16 vCPUs (AMD EPYC).", "The learned potential PET-OMat, finite-difference Hessian to precondition DFT's steps, 3 runs (95 atoms): 50 to 55 s each on 4 vCPUs (Intel Xeon), summing to 2.6 min.", "r²SCAN+U single point, 4 runs (95 atoms, 1 k-point, spin-polarised, charged cell): 3.1 to 10 min each on 16 vCPUs, summing to 28 min.", "r²SCAN+U single point, 16 runs (95 atoms, 1 k-point, spin-polarised, charged cell): 22 s to 2.2 min each on 16 vCPUs, summing to 14 min.", "Together these used 13 vCPU-hours."]}}